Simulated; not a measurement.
{"formula": "MgNb2Rh3Sb3", "space_group": "Cc", "property": "band gap", "method": {"name": "HSE06, without phonons or spin–orbit coupling, but for the values that name the coupling", "program": "dft", "known_error": "In our tests on 13 compounds of Ru, Rh or Os without moments, to which it gave under 2.3 eV, HSE06's gap was always wider than the measured one, by 0.35 eV on average."}, "notes": ["HSE06's band edges were sought on its k-mesh, at points where the ground state's bands lie at or near their edges, and where its own levels pointed to a narrower gap. So a place that symmetry doesn't fix is usually taken from those bands, and is only rough.", "The change that spin–orbit coupling makes to the gap is from HSE06 made self-consistent with it.", "Coordinates of k are in the reciprocal axes of the conventional cell."], "structure": {"cell": {"a": 7.575, "b": 13.104, "c": 7.579, "beta": 109.57}, "sites": [["Mg", "4a", 0, 0.0849, 0], ["Nb", "4a", 0.002, 0.2508, 0.505], ["Nb", "4a", 0.0046, 0.4169, 0.0049], ["Rh", "4a", 0.3648, 0.4073, 0.1148], ["Rh", "4a", 0.3724, 0.2412, 0.6364], ["Rh", "4a", 0.3943, 0.0836, 0.1358], ["Sb", "4a", 0.2438, 0.0785, 0.7562], ["Sb", "4a", 0.2504, 0.2471, 0.2575], ["Sb", "4a", 0.2625, 0.4191, 0.7478]], "relaxed_in": "r²SCAN", "starting_structure": "a calculated one from the Open Quantum Materials Database"}, "values": {"band_gap_eV": 1.34, "gap_type": "indirect", "valence_top_at": "near k = (0.5, 0.1, −0.03)", "conduction_bottom_at": "zone-boundary point k = (0, 1, 0)", "least_direct_gap_eV": 1.38, "least_direct_gap_at": "zone-boundary point k = (0, 1, 0)", "band_gap_with_spin_orbit_eV": 1.32, "least_direct_gap_with_spin_orbit_eV": 1.37}, "ground_state": {"method": "r²SCAN", "program": "dft", "energy_above_hull_meV_per_atom": 0, "band_gap_eV": 0.89, "band_gap_with_spin_orbit_eV": 0.87, "magnetic_order": "none"}, "run_times": {"this_property": ["HSE06 single point with band energies, 2 runs (18 atoms): 41 s (18 k-points, bands at 2 k-points) and 80 s (36 k-points, bands at 5 k-points) on 16 vCPUs (AMD EPYC).", "HSE06+SOC single point with band energies (18 atoms, 18 k-points, bands at 2 k-points): 6.3 min on 32 vCPUs (Intel Xeon).", "Together these used 3.9 vCPU-hours."]}}